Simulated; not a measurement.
{"formula": "FeHgAsO", "space_group": "P4/nmm", "property": "magnetic ground state among collinear orders", "method": {"name": "r²SCAN", "program": "dft", "known_error": "On metals of V to Ni other than oxides and halides in our tests, it told rightly whether a magnet has a net moment or is an antiferromagnet in 82 of 96, made strong magnets' net moments 14% too large on average, and gave moments to 13 of 22 that have no magnetic order. Its competing phases and elements may have used any of our builds. Put on one zero, their energies agreed within 0.13 meV per atom in nine of ten, but about one magnetic run in fifty ended in another state."}, "notes": ["The moments are spins alone, and a site's is that within a sphere whose radius is about 0.4 of its atom's shortest bond.", "The values with spin–orbit coupling rest on a further run, with no atom moved and the spins started along c. All the others leave it out.", "Plain r²SCAN's moments in the antiferromagnetic metals that we tested were about right where the measured ones are large, but 1 to 2 μB too high where those are about 2 μB or less. Plain r²SCAN also gives moments, small or large, to many metals that have no magnetic order."], "caution": "Some of these results are doubtful; see the notes after them.", "structure": {"origin_choice": 2, "cell": {"a": 4.05, "c": 9.402}, "sites": [["Fe", "2c", 0.25, 0.25, 0.4494], ["Hg", "2a", 0.75, 0.25, 0], ["As", "2c", 0.25, 0.25, 0.195], ["O", "2b", 0.75, 0.25, 0.5]], "relaxed_in": "r²SCAN", "starting_structure": "a calculated one from the Open Quantum Materials Database"}, "values": {"magnetic_order": "antiferromagnetic", "kind_of_order_is_decided_in_this_method": true, "net_moment_μB_per_formula_unit": 0.0, "site_moments_μB": {"Fe": [3.54, -3.54]}, "with_spin_orbit": {"sizes_of_spin_moments_μB": {"Fe": 3.54}}, "without_it_on_the_same_k_points": {"sizes_of_spin_moments_μB": {"Fe": 3.54}}, "list_of_orders": [{"order": "the ground state's order (spins opposed in half of the Fe–Fe pairs at 3.02 Å, all at 4.05 Å and half at 8.92 Å)", "energy_meV_per_magnetic_atom": -130}, {"order": "spins opposed in half of the Fe–Fe pairs at 3.02 Å, half at 4.05 Å and half at 8.92 Å", "energy_meV_per_magnetic_atom": -70}, {"order": "spins opposed in none of the Fe–Fe pairs at 3.02 Å, none at 4.05 Å and all at 8.92 Å", "energy_meV_per_magnetic_atom": -43}, {"order": "parallel spins", "energy_meV_per_magnetic_atom": 0}]}, "ground_state": {"method": "r²SCAN", "program": "dft", "energy_above_hull_meV_per_atom": 393}, "notes_on_the_results": {"notes": ["By their coarse meshes of k-points, the list's energies can be several meV off.", "Spins are opposed in half of the Fe–Fe pairs at 3.02 Å and in all at 4.05 Å. The spins form alternating (110) layers, 2.9 Å apart. The pairs that O bridges at over 140° are Fe–O–Fe at 4.05 Å (154°), all opposed.", "This is the lowest state found from 15 collinear starts. The list's distances and energies, per Fe, are from rougher runs with fewer k-points, on one structure close to the final one. With the two compared states relaxed and with the full k-points, this state lies 74 meV per Fe below parallel spins. The list leaves out further states, from +19.5 up.", "In its magnetic order, a distortion strains the crystal by up to 0.4%, which is averaged out in the structure that is given.", "The ground state's bands, in r²SCAN, touch or overlap only slightly, and that functional can close a real gap."]}}